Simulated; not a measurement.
{"film": "Ru", "face": "Ru(10-15)", "precursor": "Ru(tmm)(CO)3", "co_reactants": ["N2H4"], "abbreviations": {"tmm": "trimethylenemethane, C4H6"}, "about": "A calculated cycle of thermal atomic layer deposition (ALD), in growth on one face of the film itself, so it says nothing of nucleation on another material. Its values are calculated, and use a measurement only where they say so. The precursor and the process may never have been tried, and volatility wasn't calculated. * marks an adsorbed species, (g) a gas and (s) a solid. Formulas show which atoms are joined, and no multiple bonds.", "caveat": "In rev-vdW-DF2's tests of this slab with Cl, CO and an adatom, a finer k-mesh than the energies' moved an energy of adsorption by up to 0.01 eV (0.6%), a wider cell (where the site was the same) by 0.01 eV (0.6%), and more held layers by 0.13 eV (7.0%), where the percentages are of those energies' mean size.", "series": ["Thermal ALD on Ru(10-15) with N2H4, in which the metal's precursor changes", "Thermal ALD on Ru(10-15) from Ru(tmm)(CO)3, in which the co-reactant changes", "Thermal ALD from Ru(tmm)(CO)3 and N2H4, in which the film or its face changes"], "conditions": "Ru(tmm)(CO)3 at 10 Pa for 2 s, then N2H4 at 100 Pa for 10 s, each followed by 5 s in vacuum.", "method": {"slab": "The slab was cut from the crystal at rev-vdW-DF2's lattice (a = 2.711, c = 4.276 Å), and is 7.2 Å thick, with its lowest 50% of atoms held. It has narrow (0001) terraces, between steps of both close-packed sorts.", "dft": "Plane-wave PAW DFT in our DFT code. Each adsorbed fragment and each step was calculated alone on a slab about 11 to 14 Å wide. Learned potentials proposed poses and paths, and rev-vdW-DF2 gave the structures and the adsorbates' harmonic vibrations. r²SCAN+rVV10, optB88-vdW and RPBE are single points on those. optB88-vdW is close kin to rev-vdW-DF2, so their agreement shows little. RPBE has no dispersion, and can leave a molecule unbound on those structures, which acts as a false barrier to its landing, so its kinetics means little for bulky precursors.", "network": "The steps were listed by rule: the loss of each ligand, the scissions of small fragments, chosen transfers of H and of ligands, and the ways to volatile products. A step outside that list may be faster. A metal complex or silane that any of our cycles doses is taken only in the pose in which it lands, even where a step makes it on the face. Some have a form that is lower by 0.2 to about 2 eV, so such a step can be far too slow. A larger ligand breaks down only by the one or two routes that a rough search with the learned potential PET-MAD found easiest, and takes H in one order. That choice matters: for one Ru precursor, adding other cycles' carbon fragments cut the growth 7 to 600 times, and the precursor's own deposition thousands of times.", "rates": "Harmonic transition-state theory, on the adsorbates' own modes less a saddle's lowest, with those under 50 cm⁻¹ raised to that, and ideal gases with their full entropy. There's no tunnelling, and equivalent paths count once. Diffusion and a molecule's landing in its adsorbed state are assumed to have no barrier. An atom joins or leaves a solid, with no barrier, as a bare adatom. On a flat face a lone one usually lies well above the solid, so the last ligand may leave more easily at a real step or island. A metal atom can also do so with one of the face's O, as at a kink, and in a further run with one halogen. Either can give etching, which may or may not be real. Where DFT's layers of a compound film's own elements, or of Al or Zn, gather into islands, atoms also pass straight between those and the solids, which can speed etching as well as growth, though a step's values are a lone adatom's. Other atoms first have to leave theirs.", "simulation": "Our own mean-field rate equations, with 15 sites a nm² and nothing fitted to measurements, ran from the clean face for up to 100 cycles. Residues can go on building up for thousands, so even a growth that isn't marked as still changing may later fall, or stop. By-products never return, one with a metal, Si or B but no C or H leaves no faster than its vapour pressure in that functional allows (where it isn't also a reactant, and the calculated solids and 100 Pa of O2 can make it up; RPBE's is often many powers of ten above the others', and can give false etching), and the face keeps its structure. In a cycle, residues stay on top and block the face, and a solid that their chemical potentials favour is only noted. The precursor was also run by itself, on the steps that all its cycles on this face share, and once more with its metal's carbides, nitrides, oxides and phosphides free to grow and one atomic layer of the film within reach. Any carbon of its own can also become graphite, with no barrier, in a third such run, and in no other. In those three its own O, and its N except on a nitride, are crowded as its other fragments are. No other solid has a surface of its own, so the model can miss the growth of an oxide that ends a real window. The cycles ended sooner only where they repeated exactly, or were very slow to integrate. Any others are marked as still changing if their deposit varied by over 5% plus 0.005 atoms a nm² in the last 30, unless they swing. A swing's mean can depend on the time steps. Bare foreign adatoms that are under 1e-20 a site name no solid, unless the face also holds islands of them, or bare carbon chains.", "crowding": "A fragment's binding weakens as in DFT's layers of it, or of one with the same two or more atoms other than H, and steeply beyond the densest, which a small cell can make too sharp for a large ligand. Any other, and NH3, is raised by the layer's spreading pressure times its van der Waals footprint, and if it's volatile by at most its binding. Any attraction in DFT's layers is left out, unless single atoms gather into islands. A gas with a calculated vapour pressure counts as volatile above 1e-4 Pa, a sharp switch that can itself start or stop the growth. Only this cycle's own layers lend their curves, so another cycle on this face may crowd the same fragment differently. A molecule that may lie on top of the layer takes almost no room, so one that evaporates slowly can pile up past a layer. A metal complex's saddle is raised as its reactants are, and any other by the mean of its two sides. There are no hydrogen bonds between unlike species, so NH3 and H2O are hindered too much. In 5678 of our rev-vdW-DF2 calculations of a fragment or a saddle in a layer of another, made after this rule was chosen, the mean rise was 0.52 eV, and 0.80 eV by this rule, whose mean error was 0.50 eV (77% of the rises' mean size). 40% of those layers were of O, CO, Cl or F, and 75% on pure metals. A full layer can jam, since a step's products need their whole size in it, which can give a false lack of growth. Growth can be very sensitive to those sizes: making one residue 7% smaller cut one cycle's a hundredfold, and giving fragments that differ only in H their own sizes, in place of one, moved some onsets by over 200 K, in several functionals alike. The model also assumes that H crowds only H, that bare metal atoms crowd only each other, that a co-reactant's own O, N, halogen, Si, B, Al or Zn species crowd only each other (but for O beside a halide or oxide precursor), and that all the rest crowd each other. In DFT's layers those groups do crowd each other. The assumption stands in for a real layer's defects and for reactions on top of it, so the groups' amounts can add up to more than a real face holds. One further run has a single group. Where a layer was calculated in two cells, and its lone fragment binds more strongly in the wider one than in the narrower, that gain is left out, as is any smaller repulsion."}, "checks_against_measurements": ["This model missed our pass mark against published processes (70% of each outcome right, and temperatures within 50 K, better than guessing their median and 75% in order). So did an earlier version, whose cases guided its changes. It ran at its own doses, on flat faces, and is fitted to no case, but wasn't built blind to any. Growth counted, self-limited or not, at any temperature that the paper tried, unless one foreign solid stayed favoured. The figures are rev-vdW-DF2's. Its new cases are too few for a pass. Of 6 processes that grew the metal, it grew it in 3, but all of those are just old cases with one more dose. In 6 that grew an oxide or a nitride, it grew no metal, but nothing else either. For 7 precursors, its temperatures of decomposition were a mean 219 K from the published ones (42% of the absolute temperature; +162 K with its sign), or 120 K (23%; +40 K) if their carbon can become graphite, against 85 K for guessing their median. Many of the published ones are only upper bounds, and one is disputed. On the old cases, which are no test of the changes, it grew the metal in 19 of the 24 that did (RPBE in 4, and rev-vdW-DF2 in 2 if every adsorbate crowds every other), and wrongly in 3 of the 11 that didn't. It was off by 78 K (16%; +58 K) in 18 lowest reported temperatures of growth, against 47 K for guessing, and by 267 K (50%; +255 K) in 8 of decomposition, or 126 K (24%; +37 K) with graphite, against 86 K. Temperatures outside 50 to 650 °C count as those ends, and without graphite 9 of the 15 precursors didn't decompose below 650 °C. Most of the processes that grew the metal burn the ligands of Ru, Rh or Ir, and none confirms the model's growth from a chloride, or of a silicide or an aluminide.", "Against the tabulated enthalpies of 26 whole reactions of 12 precursors (halides, carbonyls and RuO₄), for each molecule of precursor, the mean absolute error was 1.57 eV (47% of the mean size) in rev-vdW-DF2, 1.59 (47%) in r²SCAN+rVV10, 1.94 (57%) in optB88-vdW and 1.76 (52%) in RPBE. Every one was too far uphill in every method, so the methods' spread doesn't show this error. VASP repeated three of them in all but RPBE, and was a further 0.05 to 0.36 eV uphill (2% to 13% of the error). In rev-vdW-DF2, 93 differences between them of over 0.3 eV (5.1 on average) were 15% off, and 95% had the right sign. So rev-vdW-DF2 missed our pass mark (0.5 eV and 15%). For 3 that burn two precursors' ligands, the mean absolute error was 5.53 eV (8.9% of the mean size) in rev-vdW-DF2, 4.46 (7.1%) in r²SCAN+rVV10, 5.67 (9.1%) in optB88-vdW and 4.88 (7.8%) in RPBE. So rev-vdW-DF2 missed our pass mark (the same).", "Against 15 barriers of small molecules on Ru, Rh, Ir and NiAl, derived from measurements (three are those of functionals that match molecular beams, one of them RPBE), the mean absolute error was 0.41 eV (46% of the mean size) in rev-vdW-DF2, 0.50 (55%) in r²SCAN+rVV10, 0.35 (39%) in optB88-vdW and 0.16 (18%) in RPBE. On average rev-vdW-DF2 put the 7 from the gas 0.56 eV (77%) too low, the 5 splittings on the surface 0.29 eV (31%) too low and the 3 recombinations 0.28 eV (22%) too high. In rev-vdW-DF2, 29 differences between them of over 0.2 eV (0.87 on average) were 58% off, and 86% had the right sign. So rev-vdW-DF2 missed our pass mark (0.2 eV and 25%, with differences under 50% off and 85% right in sign). RPBE met it. Trends between faces are barely tested. No measured case had a halogen, a precursor or a large ligand, or was on Mo or a silicide.", "Against 9 binding energies of H, O and small molecules on Ru, Rh and Ir, derived from measurements, the mean absolute error was 0.33 eV (29% of the mean size) in rev-vdW-DF2, 0.49 (43%) in r²SCAN+rVV10, 0.33 (29%) in optB88-vdW and 0.29 (25%) in RPBE. In rev-vdW-DF2, all of them were too strong. RPBE's error is mostly that of NH₃ and two alkanes, which it binds too weakly or not at all. In rev-vdW-DF2, 7 differences between them of over 0.2 eV (0.61 on average) were 25% off, and 100% had the right sign. So rev-vdW-DF2 missed our pass mark (0.2 eV and 25%, with differences under 50% off and 85% right in sign). Trends between faces are barely tested. No measured case had a halogen, a precursor or a large ligand, or was on Mo or a compound."], "this_network": {"fragments": 73, "steps": {"with a saddle": 110, "with no saddle on their lowest proposed path": 1}, "layers": 17}, "how_steps_are_given": "Each functional's list is the reaction energy and the barrier (electronic, in eV), and log10 of the rate constant per second at 200, 300 and 400 °C. All are for the bare face, and count from reactants that lie apart, so crowding changes them. A rate is the constant times each reactant's coverage, and a landing's is for one site at its dose's pressure. The bonds and the prefactor are rev-vdW-DF2's, and the prefactor goes with the electronic barrier at 300 °C. The lists of fastest steps rank only scissions, chosen transfers and desorption, and not additions or most other reverse steps, which may be faster.", "cycle": {"simulation": "rev-vdW-DF2's at 375 °C", "outcome": "self-limited growth, with solid C favoured", "its last cycle's balance for each Ru atom, to two figures, without traces but with side reactions, which an endless supply of gas can make huge": "Ru(tmm)(CO)3(g) + 8.8e+07 N2H4(g) → Ru(s) + 1.4 C2H4(g) + 0.067 C2H2(g) + 0.25 NHNH(g) + 0.97 HCN(g) + 3 CO(g) + 1.8e+08 H2(g) + 8.8e+07 N2(g) + 470000 NH3(g)", "route": "One closed route along that cycle's net flows, for one unit of Ru. Others run beside it, so its net reaction needn't be the balance.", "net": {"reaction": "Ru(tmm)(CO)3(g) + 2 N2H4(g) → Ru(s) + 2 C2H4(g) + 3 CO(g) + 3 H2(g) + 2 N2(g)", "electronic energy, and free energy at 200, 300 and 400 °C with each gas at 1 bar, in eV": {"rev-vdW-DF2": [2.27, -3.45, -4.42, -5.4], "r²SCAN+rVV10": [2.78, -2.94, -3.91, -4.89], "optB88-vdW": [1.91, -3.8, -4.78, -5.75], "RPBE": [1.4, -4.32, -5.29, -6.27]}, "agreement": "The functionals agree on the sign at 300 °C, where they differ by up to 1.38 eV, or 30% of its mean size.", "by_other_methods": {"about": "Enthalpy at 298 K, partly from measurement. The gases and the solid's free atoms are in each method, in Gaussians, with rev-vdW-DF2's vibrations. The atoms condense by their elements' measured enthalpies of sublimation (CRC Handbook, 2000), and a compound forms from its elements in rev-vdW-DF2. It has no spin–orbit coupling, whose lowering of a heavy atom would put deposition further downhill. No rate or simulation uses it. Against the tabulated enthalpies of 12 reductions of gaseous halides and oxides by H₂, the mean absolute error was 0.46 eV (20% of the mean size) in ωB97M-V, 0.55 (23%) in ωB97M(2) and 0.35 (15%) in CCSD(T). So ωB97M-V missed our pass mark (0.5 eV and 15%). On the 26 reactions by which the slabs' methods were checked, the mean absolute error was 0.72 eV (21% of the mean size) in ωB97M-V, 0.85 (25%) in ωB97M(2) and 0.32 (9.4%) in CCSD(T). On the 3 that burn ligands, the mean absolute error was 1.68 eV (2.7% of the mean size) in ωB97M-V, 1.68 (2.7%) in ωB97M(2) and 0.32 (2.1%) in CCSD(T) (on the 1 that gave a value). No scored case had Rh or Ir.", "enthalpy_at_25_°C_eV": {"CCSD(T)": -0.29, "ωB97M-V": -0.36, "ωB97M(2)": 0.25}}}, "doses": [{"dose": "Ru(tmm)(CO)3", "sum": "Ru(tmm)(CO)3(g) → Ru(s) + 3 CO(g) + 3 H2(g) + 2 C2*", "steps": [{"step": "Ru(tmm)(CO)3(g) → Ru(tmm)(CO)3*", "rev-vdW-DF2": [-4.77, 0.0, 3.7, 3.7, 3.6], "r²SCAN+rVV10": [-5.42, 0.0, 3.7, 3.7, 3.6], "optB88-vdW": [-4.58, 0.0, 3.7, 3.7, 3.6], "RPBE": [-2.24, 0.0, 3.7, 3.7, 3.6]}, {"step": "Ru(tmm)(CO)3* → Ru(CH2C(CH)CH2)(CO)3* + H*", "rev-vdW-DF2": [-0.66, 7.5, 8.6, 9.3], "r²SCAN+rVV10": [-0.69, 0.73, 7.3, 8.4, 9.2], "optB88-vdW": [-0.62, 0.83, 6.3, 7.5, 8.5], "RPBE": [-0.69, 0.84, 6.1, 7.4, 8.3], "bonds_at_the_saddle": "C–H 1.57 Å", "log10_prefactor": 14.8}, {"step": "Ru(CH2C(CH)CH2)(CO)3* → Ru(CO)3* + CH2C(CH)CH2*", "rev-vdW-DF2": [-0.48, 0.42, 8.8, 9.4, 9.9], "r²SCAN+rVV10": [-0.61, 0.36, 9.4, 10.0, 10.4], "optB88-vdW": [-0.38, 0.48, 8.2, 9.0, 9.5], "RPBE": [-0.42, 0.58, 7.1, 8.1, 8.8], "bonds_at_the_saddle": "Ru–C 2.71 Å", "log10_prefactor": 13.2}, {"step": "Ru(CO)3* → Ru(CO)2* + CO*", "rev-vdW-DF2": [-0.32, 0.03, 12.9, 13.0, 13.0], "r²SCAN+rVV10": [-0.32, 0.05, 12.7, 12.8, 12.9], "optB88-vdW": [-0.2, 0.03, 13.0, 13.0, 13.1], "RPBE": [-0.12, 0.01, 13.0, 13.1, 13.1], "bonds_at_the_saddle": "Ru–C 2.19 Å", "log10_prefactor": 13.3}, {"step": "CH2C(CH)CH2* → CH2C(C)CH2* + H*", "rev-vdW-DF2": [-0.76, 0.03, 13.0, 13.1, 13.1], "r²SCAN+rVV10": [-0.81, 0.02, 13.0, 13.1, 13.1], "optB88-vdW": [-0.8, 0.03, 13.0, 13.1, 13.1], "RPBE": [-0.77, 0.04, 13.0, 13.1, 13.1], "bonds_at_the_saddle": "C–H 1.45 Å", "log10_prefactor": 13.3}, {"step": "CH2C(C)CH2* → CH2C(C)CH* + H*", "rev-vdW-DF2": [0.58, 1.2, 1.8, 3.8, 5.3], "r²SCAN+rVV10": [0.55, 1.24, 1.4, 3.5, 5.0], "optB88-vdW": [0.63, 1.28, 1.0, 3.2, 4.7], "RPBE": [0.62, 1.26, 1.2, 3.3, 4.8], "bonds_at_the_saddle": "C–H 1.63 Å", "log10_prefactor": 14.4}, {"step": "CH2C(C)CH* → CH2C(C)C* + H*", "rev-vdW-DF2": [-0.11, 0.54, 9.0, 9.8, 10.3], "r²SCAN+rVV10": [-0.21, 0.5, 9.4, 10.1, 10.6], "optB88-vdW": [-0.01, 0.66, 7.7, 8.7, 9.4], "RPBE": [0.01, 0.69, 7.4, 8.5, 9.2], "bonds_at_the_saddle": "C–H 1.65 Å", "log10_prefactor": 14.5}, {"step": "Ru(CO)2* → Ru(CO)* + CO*", "rev-vdW-DF2": [-0.23, 0.05, 11.8, 12.0, 12.0], "r²SCAN+rVV10": [-0.3, 0.03, 12.1, 12.2, 12.2], "optB88-vdW": [-0.16, 0.02, 12.1, 12.2, 12.2], "RPBE": [0.05, 0.05, 11.8, 11.9, 12.0], "bonds_at_the_saddle": "Ru–C 2.24 Å", "log10_prefactor": 12.4}, {"step": "CH2C(C)C* → CHC(C)C* + H*", "rev-vdW-DF2": [0.63, 1.08, 3.4, 5.1, 6.3], "r²SCAN+rVV10": [0.61, 1.11, 3.1, 4.9, 6.1], "optB88-vdW": [0.7, 1.19, 2.2, 4.2, 5.5], "RPBE": [0.7, 1.22, 2.0, 4.0, 5.3], "bonds_at_the_saddle": "C–H 1.72 Å", "log10_prefactor": 14.7}, {"step": "CHC(C)C* → CHCC* + C*", "rev-vdW-DF2": [-1.18, 0.61, 7.2, 8.3, 9.1], "r²SCAN+rVV10": [-1.29, 0.68, 6.5, 7.8, 8.6], "optB88-vdW": [-1.16, 0.69, 6.4, 7.6, 8.5], "RPBE": [-1.2, 0.67, 6.6, 7.8, 8.6], "bonds_at_the_saddle": "C–C 1.91 Å", "log10_prefactor": 13.7}, {"step": "CHCC* → CCC* + H*", "rev-vdW-DF2": [0.32, 1.21, 1.6, 3.7, 5.1], "r²SCAN+rVV10": [0.29, 1.21, 1.6, 3.7, 5.1], "optB88-vdW": [0.36, 1.29, 0.8, 3.0, 4.5], "RPBE": [0.42, 1.33, 0.3, 2.6, 4.2], "bonds_at_the_saddle": "C–H 1.57 Å", "log10_prefactor": 14.3}, {"step": "Ru(CO)* → Ru* + CO*", "rev-vdW-DF2": [-0.05, 0.19, 10.5, 10.8, 11.1], "r²SCAN+rVV10": [-0.1, 0.19, 10.5, 10.8, 11.1], "optB88-vdW": [-0.01, 0.19, 10.5, 10.9, 11.1], "RPBE": [0.27, 0.27, 9.6, 10.1, 10.5], "bonds_at_the_saddle": "Ru–O 2.94 Å", "log10_prefactor": 12.5}, {"step": "CCC* → C2* + C*", "rev-vdW-DF2": [-0.92, 0.94, 3.4, 5.1, 6.3], "r²SCAN+rVV10": [-1.08, 0.9, 3.9, 5.5, 6.6], "optB88-vdW": [-0.82, 1.04, 2.4, 4.2, 5.5], "RPBE": [-0.85, 1.0, 2.8, 4.6, 5.9], "bonds_at_the_saddle": "C–C 1.91 Å", "log10_prefactor": 13.4}, {"step": "CO* → CO(g)", "times": "3", "rev-vdW-DF2": [2.17, 2.17, -6.0, -2.1, 0.7], "r²SCAN+rVV10": [2.4, 2.4, -8.5, -4.1, -1.1], "optB88-vdW": [2.03, 2.03, -4.6, -0.9, 1.7], "RPBE": [1.42, 1.42, 2.0, 4.5, 6.3], "log10_prefactor": 17.0}, {"step": "2 C* → C2*", "rev-vdW-DF2": [-0.15, 1.61, -4.4, -1.4, 0.7], "r²SCAN+rVV10": [-0.09, 1.7, -5.4, -2.3, 0.0], "optB88-vdW": [-0.25, 1.46, -2.9, -0.1, 1.8], "RPBE": [-0.17, 1.54, -3.7, -0.8, 1.2], "bonds_at_the_saddle": "C–C 2.25 Å", "log10_prefactor": 12.7}, {"step": "2 H* → H2*, with no saddle by assumption", "times": "3", "note": "Many starts of H2* fell apart as they relaxed on the learned potential PET-MAD, so the simulation lets it split and rejoin with no saddle, beside any path that has one. DFT didn't test that.", "reaction_energy_eV": {"rev-vdW-DF2": 0.68, "r²SCAN+rVV10": 0.75, "optB88-vdW": 0.67, "RPBE": 0.64}}, {"step": "H2* → H2(g)", "times": "3", "rev-vdW-DF2": [0.61, 0.61, 7.9, 9.0, 9.7], "r²SCAN+rVV10": [0.76, 0.76, 6.3, 7.6, 8.5], "optB88-vdW": [0.55, 0.55, 8.5, 9.5, 10.1], "RPBE": [0.41, 0.41, 10.0, 10.7, 11.1], "log10_prefactor": 14.3}, {"step": "Ru* → Ru(s)", "reaction_energy_eV": {"rev-vdW-DF2": -0.42, "r²SCAN+rVV10": -0.42, "optB88-vdW": -0.39, "RPBE": -0.36}}]}, {"dose": "N2H4", "sum": "2 N2H4(g) + 2 C2* → 2 C2H4(g) + 2 N2(g)", "steps": [{"step": "N2H4(g) → N2H4*", "times": "2", "rev-vdW-DF2": [-2.04, 0.0, 5.2, 5.1, 5.1], "r²SCAN+rVV10": [-2.25, 0.0, 5.2, 5.1, 5.1], "optB88-vdW": [-2.0, 0.0, 5.2, 5.1, 5.1], "RPBE": [-1.19, 0.0, 5.2, 5.1, 5.1]}, {"step": "N2H4* → NH2NH* + H*", "times": "2", "rev-vdW-DF2": [-0.56, 0.68, 8.0, 8.9, 9.6], "r²SCAN+rVV10": [-0.62, 0.74, 7.3, 8.3, 9.1], "optB88-vdW": [-0.52, 7.6, 8.6, 9.3], "RPBE": [-0.41, 0.81, 6.7, 7.8, 8.6], "bonds_at_the_saddle": "N–H 1.53 Å", "log10_prefactor": 14.9}, {"step": "NH2NH* → NHNH* + H*", "times": "2", "rev-vdW-DF2": [-0.52, 0.8, 6.8, 7.9, 8.8], "r²SCAN+rVV10": [-0.61, 0.81, 6.7, 7.9, 8.7], "optB88-vdW": [-0.48, 0.87, 6.0, 7.3, 8.2], "RPBE": [-0.3, 1.02, 4.5, 6.0, 7.1], "bonds_at_the_saddle": "N–H 1.42 Å", "log10_prefactor": 15.0}, {"step": "NHNH* → NHN* + H*", "times": "2", "rev-vdW-DF2": [-0.47, 0.99, 4.9, 6.4, 7.5], "r²SCAN+rVV10": [-0.52, 1.04, 4.4, 6.0, 7.1], "optB88-vdW": [-0.45, 1.05, 4.3, 5.9, 7.1], "RPBE": [-0.48, 0.99, 4.9, 6.4, 7.5], "bonds_at_the_saddle": "N–H 1.45 Å", "log10_prefactor": 15.1}, {"step": "NHN* → N2* + H*", "times": "2", "rev-vdW-DF2": [-0.23, 1.07, 3.5, 5.3, 6.5], "r²SCAN+rVV10": [-0.28, 1.1, 3.2, 5.0, 6.2], "optB88-vdW": [-0.22, 1.09, 3.3, 5.1, 6.3], "RPBE": [-0.26, 1.07, 3.5, 5.3, 6.5], "bonds_at_the_saddle": "N–H 1.45 Å", "log10_prefactor": 14.7}, {"step": "C2* + H* → CHC*", "times": "2", "rev-vdW-DF2": [0.01, 0.75, 5.2, 6.5, 7.5], "r²SCAN+rVV10": [0.11, 0.81, 4.5, 6.0, 7.1], "optB88-vdW": [-0.04, 0.78, 4.9, 6.3, 7.3], "RPBE": [-0.05, 0.76, 5.0, 6.4, 7.5], "bonds_at_the_saddle": "C–H 1.53 Å", "log10_prefactor": 13.1}, {"step": "CHC* + H* → C2H2*", "times": "2", "rev-vdW-DF2": [0.53, 0.68, 5.9, 7.1, 8.0], "r²SCAN+rVV10": [0.57, 0.72, 5.4, 6.8, 7.7], "optB88-vdW": [0.54, 0.7, 5.6, 6.9, 7.8], "RPBE": [0.55, 0.7, 5.6, 6.9, 7.9], "bonds_at_the_saddle": "C–H 1.55 Å", "log10_prefactor": 13.1}, {"step": "C2H2* + H* → CH2CH*", "times": "2", "rev-vdW-DF2": [0.61, 0.93, 2.5, 4.3, 5.6], "r²SCAN+rVV10": [0.67, 1.04, 1.4, 3.4, 4.8], "optB88-vdW": [0.6, 0.9, 2.8, 4.6, 5.8], "RPBE": [0.6, 0.93, 2.5, 4.3, 5.6], "bonds_at_the_saddle": "C–H 1.41 Å", "log10_prefactor": 12.5}, {"step": "CH2CH* + H* → C2H4*", "times": "2", "rev-vdW-DF2": [0.07, 0.59, 6.1, 7.4, 8.4], "r²SCAN+rVV10": [0.17, 0.7, 4.9, 6.4, 7.5], "optB88-vdW": [-0.12, 0.42, 7.8, 8.9, 9.6], "RPBE": [-0.31, 0.23, 9.8, 10.5, 11.0], "bonds_at_the_saddle": "C–H 1.68 Å", "log10_prefactor": 12.6}, {"step": "C2H4* → C2H4(g)", "times": "2", "rev-vdW-DF2": [1.78, 1.78, -2.2, 1.0, 3.3], "r²SCAN+rVV10": [2.03, 2.03, -4.8, -1.2, 1.4], "optB88-vdW": [1.71, 1.71, -1.4, 1.7, 3.8], "RPBE": [1.1, 1.1, 5.1, 7.0, 8.4], "log10_prefactor": 16.7}, {"step": "N2* → N2(g)", "times": "2", "rev-vdW-DF2": [1.05, 1.05, 5.9, 7.7, 9.0], "r²SCAN+rVV10": [1.2, 1.2, 4.3, 6.4, 7.9], "optB88-vdW": [0.9, 0.9, 7.4, 9.0, 10.1], "RPBE": [0.12, 0.12, 13.0, 13.1, 13.1], "log10_prefactor": 17.0}]}]}, "competing_reactions": {"fastest_steps_of_each_reactant_and_ligand": {"Ru(tmm)(CO)3*": [{"step": "Ru(tmm)(CO)3* → Ru(CO)3* + tmm*", "note": "Its lowest proposed path had no saddle. Any further barrier is the height of a pose on that path over the lowest one.", "rev-vdW-DF2": [-0.83, 0.25, 12.3, 12.6, 12.9], "r²SCAN+rVV10": [-0.87, 0.26, 12.2, 12.6, 12.9], "optB88-vdW": [-0.87, 0.34, 11.3, 11.8, 12.2], "RPBE": [-1.05, 0.19, 12.9, 13.1, 13.1], "log10_prefactor": 14.8}, {"step": "Ru(tmm)(CO)3* → Ru(tmm)(CO)2* + CO*", "rev-vdW-DF2": [-1.01, 0.14, 11.5, 11.7, 11.9], "r²SCAN+rVV10": [-1.14, 0.13, 11.6, 11.8, 11.9], "optB88-vdW": [-0.92, 0.16, 11.4, 11.6, 11.7], "RPBE": [-0.73, 0.27, 10.2, 10.6, 10.9], "bonds_at_the_saddle": "Ru–O 2.39 Å", "log10_prefactor": 13.0}, {"step": "Ru(tmm)(CO)3* → Ru(CH2C(CH)CH2)(CO)3* + H*", "values": "as above"}, {"step": "Ru(tmm)(CO)3* → Ru(tmm)(CO)3(g)", "rev-vdW-DF2": [4.77, 4.77, -32.4, -23.5, -17.3], "r²SCAN+rVV10": [5.42, 5.42, -39.3, -29.2, -22.1], "optB88-vdW": [4.58, 4.58, -30.4, -21.8, -15.9], "RPBE": [2.24, 2.24, -5.4, -1.2, 1.7], "log10_prefactor": 18.5}], "N2H4*": [{"step": "N2H4* → 2 NH2*", "rev-vdW-DF2": [-2.42, 0.3, 10.9, 11.3, 11.7], "r²SCAN+rVV10": [-2.54, 0.39, 9.9, 10.6, 11.0], "optB88-vdW": [-2.46, 0.26, 11.3, 11.7, 12.0], "RPBE": [-2.49, 0.27, 11.2, 11.6, 11.9], "bonds_at_the_saddle": "N–N 1.81 Å", "log10_prefactor": 14.0}, {"step": "N2H4* → NH2NH* + H*", "values": "as above"}, {"step": "N2H4* → N2H4(g)", "rev-vdW-DF2": [2.04, 2.04, -4.1, -0.5, 2.0], "r²SCAN+rVV10": [2.25, 2.25, -6.2, -2.2, 0.5], "optB88-vdW": [2.0, 2.0, -3.6, -0.1, 2.4], "RPBE": [1.19, 1.19, 5.0, 7.0, 8.4], "log10_prefactor": 17.5}], "tmm*": [{"step": "tmm* → CH2C(CH)CH2* + H*", "rev-vdW-DF2": [-0.32, 0.62, 8.3, 9.2, 9.8], "r²SCAN+rVV10": [-0.43, 0.61, 8.4, 9.3, 9.9], "optB88-vdW": [-0.13, 7.3, 8.4, 9.1], "RPBE": [-0.06, 0.84, 6.0, 7.2, 8.1], "bonds_at_the_saddle": "C–H 1.66 Å", "log10_prefactor": 14.6}], "CO*": [{"step": "CO* → C* + O*", "rev-vdW-DF2": [-0.33, 0.89, 3.5, 5.1, 6.2], "r²SCAN+rVV10": [-0.4, 0.94, 3.0, 4.7, 5.9], "optB88-vdW": [-0.28, 0.9, 3.3, 5.0, 6.1], "RPBE": [-0.35, 0.93, 3.1, 4.8, 6.0], "bonds_at_the_saddle": "C–O 1.93 Å", "log10_prefactor": 13.0}, {"step": "CO* → CO(g)", "values": "as above"}]}, "the_precursor_alone": {"about": "One dose and purge of the precursor on the clean face at 400 °C, in rev-vdW-DF2's simulation.", "gases_given_off_less_taken_up_per_nm2": {"H2(g)": 14, "CO(g)": 14, "Ru(tmm)(CO)3(g)": -4.6, "CO2(g)": 0.017}, "left_on_each_nm2": {"C2*": 9.2}, "one_of_its_routes": "Ru(tmm)(CO)3(g) → Ru(s) + 3 CO(g) + 3 H2(g) + 2 C2*", "steps": [{"step": "Ru(tmm)(CO)3(g) → Ru(tmm)(CO)3*", "values": "as above"}, {"step": "Ru(tmm)(CO)3* → Ru(CO)3* + tmm*", "values": "as above"}, {"step": "Ru(CO)3* → Ru(CO)2* + CO*", "values": "as above"}, {"step": "tmm* → CH2C(CH)CH2* + H*", "values": "as above"}, {"step": "CH2C(CH)CH2* → CH2C(C)CH2* + H*", "values": "as above"}, {"step": "CH2C(C)CH2* → CH2C(C)CH* + H*", "values": "as above"}, {"step": "CH2C(C)CH* → CH2C(C)C* + H*", "values": "as above"}, {"step": "Ru(CO)2* → Ru(CO)* + CO*", "values": "as above"}, {"step": "CH2C(C)C* → CHC(C)C* + H*", "values": "as above"}, {"step": "CHC(C)C* → CCC* + CH*", "rev-vdW-DF2": [-0.85, 0.62, 7.1, 8.2, 9.0], "r²SCAN+rVV10": [-0.93, 0.63, 7.0, 8.1, 8.9], "optB88-vdW": [-0.82, 0.61, 7.2, 8.3, 9.1], "RPBE": [-0.79, 0.62, 7.2, 8.2, 9.0], "bonds_at_the_saddle": "C–C 2.02 Å", "log10_prefactor": 13.7}, {"step": "Ru(CO)* → Ru* + CO*", "values": "as above"}, {"step": "CCC* → C2* + C*", "values": "as above"}, {"step": "CO* → CO(g)", "times": "3", "values": "as above"}, {"step": "CH* → C* + H*", "rev-vdW-DF2": [-0.01, 0.87, 5.1, 6.5, 7.5], "r²SCAN+rVV10": [-0.07, 0.88, 5.0, 6.5, 7.5], "optB88-vdW": [0.03, 0.93, 4.4, 6.0, 7.1], "RPBE": [0.01, 0.92, 4.6, 6.1, 7.2], "bonds_at_the_saddle": "C–H 1.57 Å", "log10_prefactor": 14.2}, {"step": "2 C* → C2*", "values": "as above"}, {"step": "2 H* → H2*, with no saddle by assumption", "times": "3", "values": "as above"}, {"step": "H2* → H2(g)", "times": "3", "values": "as above"}, {"step": "Ru* → Ru(s)", "values": "as above"}]}, "by_thermodynamics": {"about": "Each reactant's most favourable overall reaction by itself or with the film, whatever its rate, among the calculated solids and this network's gases, by rev-vdW-DF2's free energy at 300 °C.", "Ru(tmm)(CO)3": {"reaction": "Ru(tmm)(CO)3(g) → Ru(s) + 4 C(s) + 3/2 CO2(g) + 3/2 CH4(g)", "electronic energy, and free energy at 200, 300 and 400 °C with each gas at 1 bar, in eV": {"rev-vdW-DF2": [-3.36, -4.34, -4.53, -4.72], "r²SCAN+rVV10": [-3.42, -4.4, -4.59, -4.78], "optB88-vdW": [-3.28, -4.26, -4.45, -4.64], "RPBE": [-2.65, -3.63, -3.83, -4.01]}, "agreement": "The functionals agree on the sign at 300 °C, where they differ by up to 0.76 eV, or 17% of its mean size."}, "N2H4": {"reaction": "N2H4(g) → 2 H2(g) + N2(g)", "electronic energy, and free energy at 200, 300 and 400 °C with each gas at 1 bar, in eV": {"rev-vdW-DF2": [-0.21, -1.88, -2.13, -2.38], "r²SCAN+rVV10": [-0.06, -1.73, -1.98, -2.23], "optB88-vdW": [-0.34, -2.0, -2.25, -2.51], "RPBE": [-0.4, -2.07, -2.32, -2.57]}, "agreement": "The functionals agree on the sign at 300 °C, where they differ by up to 0.34 eV, or 16% of its mean size."}}, "decomposition_in_the_gas": {"method": "Single points in Gaussian bases in our DFT code, on PBE0-D3(BJ) structures, for the single steps that a search with the learned potential OrbMol-v2 found likeliest. Saddles have transition-state theory's rates, and bonds that break without one a ceiling, from rejoining at every collision. The rates are for 10 Pa of the vapour in 100 Pa of N2, and are forward ones alone, so less is lost where the products rejoin. Surfaces, chains and routes of several steps aren't counted, and can be far faster. Against 5 measured rates of silanes' and aluminium alkyls' eliminations at high pressure, the rates were off by a mean factor of 18.1 in ωB97M-V, 19.8 in PBE0-D3(BJ) and 86.0 in r²SCAN-D4. As free-energy barriers, in ωB97M-V, 8 differences between them of over 0.2 eV (0.68 on average) were 29% off, and 100% had the right sign. So ωB97M-V missed our pass mark (tenfold, with differences under 50% off and 85% right in sign). No transition metal's rate was checked, nor the slowing at low pressure. These rates aren't in the simulation.", "Ru(tmm)(CO)3": {"fastest_at_400_°C": "Ru(tmm)(CO)3 → Ru(tmm)(CO)2 + CO", "log10 of a ceiling on the calculated channels' forward rate per second at 200, 300 and 400 °C": {"ωB97M-V": [-0.9, 2.5, 4.6], "PBE0-D3(BJ)": [-3.2, 0.6, 3.2], "r²SCAN-D4": [-3.7, 0.2, 2.9], "ωB97M(2)": [-2.6, 1.1, 3.6], "CCSD(T)": [-1.5, 2.0, 4.3]}}, "N2H4": {"fastest_at_400_°C": "N2H4 → 2 NH2", "doubts": ["The total lacks N2H4 → NHNH + H2, which has no rate but may be faster."], "log10 of a ceiling on the calculated channels' forward rate per second at 200, 300 and 400 °C": {"ωB97M-V": [-16.7, -11.6, -8.0], "PBE0-D3(BJ)": [-16.1, -11.1, -7.6], "r²SCAN-D4": [-13.5, -9.0, -5.9], "ωB97M(2)": [-16.8, -11.7, -8.1], "CCSD(T)": [-15.6, -10.7, -7.3]}}}}, "simulated_growth": {"about": "Simulated every 25 °C. Growth is the metal's atoms a nm² in the last cycle, and counts from 0.15. It's unlimited, as in chemical vapour deposition, if it's over 30 or if a dose of the precursor by itself still deposits over a quarter as much after 200 to 1,900 s of it, on the shared steps, which lack any traps or routes that this cycle's add. That deposit may then still be changing, by tenfold or more. What one reactant deposits otherwise is named at about that share, and etching is a net loss of the metal. Such rates assume an endless supply of gas. Self-limited growth needn't be saturated, since the cycle may clear the residues that stop a reactant by itself. A window is where growth is self-limited, the metal's share of the deposit is within 9 at.% of the film's, the precursor doesn't go on depositing with its residues, and no foreign solid is named. One is named only if it's favoured at the end of every dose (in unlimited growth, of the precursor's), among the elements and the incomplete set of compounds, nearly all binary, that were calculated. The face also has to hold over one atom a nm² of each of its foreign elements, even if only in whole ligands, so a solid may be favoured within a window too. Of several, the one that gains most for each of its atoms is named, though another may be more stable. All four functionals put every checked deposition from a halide, a carbonyl or RuO4 too far uphill, by about half of its enthalpy's mean size, so a lack of growth, or etching, may be false even where they agree.", "doubt": "In the model all sites are alike, and each fragment and top has the best place that was found, so on this face every site can act as the step's edge, and the terraces have no paths of their own. As the precursor lands, a ligand already lets go of much of its hold on the metal, so its binding includes that, and its first barriers aren't those of the whole molecule. Whether a search finds such a form is partly chance, and can make similar precursors' binding differ by over 2 eV. The precursor's carbon has no sink in the model's main runs, so any that stays shuts the face, and limits the growth by assumption. A lack of deposition by the precursor alone, or a window's upper end, is therefore no sign that it's stable. In the other limit, if its carbon can also become graphite with no barrier, which may be too easy, the precursor alone first goes on depositing at 125 °C in rev-vdW-DF2. Only bare C atoms and chains become graphite, so any other fragments can jam the face, and delay that by over 100 K.", "rev-vdW-DF2": {"outcomes": {"50 to 325 °C": "no growth of Ru, with solid C favoured", "350 to 425 °C": "self-limited growth, with solid C favoured", "450 to 650 °C": "self-limited growth"}, "°C": [100, 150, 200, 250, 300, 350, 400], "Ru in a cycle": [0, 0, 0, 0.0075, 0.065, 0.18, 0.27], "Ru from the precursor alone, with no sink for its carbon": [0.0051, 0, 0, 0, 0, 0, 0], "Ru from the precursor alone, if its residues can form solids, and its carbon graphite, with no barrier": [0.081, 6.2, 61, 980, 10000, 69000, 130000], "C left in broken ligands by its first dose": [15, 17, 17, 18, 18, 18, 18], "at_325_°C_where_the_cycles_give_no_growth": {"left_on_each_nm2": {"C2*": 8.9, "N*": 1.4}, "most_limiting_step": "CH2CH* + H* → C2H4*, in the dose and purge of N2H4. Its barrier on the bare face is 0.59 eV. Made ten times faster both ways, it raises the growth a few cycles later from 0.13 to 0.4, the most of 45 tried that pile up no residue. Over the last 20 of 200 more cycles the mean growth is 0.4 with that haste, and 0.13 without."}}, "r²SCAN+rVV10": {"outcomes": {"50 to 325 °C": "no growth of Ru, with solid C favoured", "350 to 425 °C": "self-limited growth, with solid C favoured", "450 to 650 °C": "self-limited growth"}, "°C": [100, 150, 200, 250, 300, 350, 400], "Ru in a cycle": [0, 0, 0, 0.0074, 0.06, 0.25, 0.49], "Ru from the precursor alone, with no sink for its carbon": [0, 0, 0, 0, 0, 0, 0], "Ru from the precursor alone, if its residues can form solids, and its carbon graphite, with no barrier": [0.0097, 1.3, 17, 260, 3000, 24000, 130000], "C left in broken ligands by its first dose": [16, 16, 18, 18, 18, 19, 19], "at_325_°C_where_the_cycles_give_no_growth": {"left_on_each_nm2": {"C2*": 9.1, "N*": 2.4}, "most_limiting_step": "NHN* → N2* + H*, in the dose and purge of N2H4. Its barrier on the bare face is 1.10 eV. Made ten times faster both ways, it raises the growth a few cycles later from 0.14 to 0.53, the most of 38 tried that pile up no residue. Over the last 20 of 200 more cycles the mean growth is 0.53 with that haste, and 0.14 without."}}, "optB88-vdW": {"outcomes": {"50 to 300 °C": "no growth of Ru, with solid C favoured", "325 to 400 °C": "self-limited growth, with solid C favoured", "425 to 650 °C": "self-limited growth"}, "°C": [100, 150, 200, 250, 300, 350, 400], "Ru in a cycle": [0, 0, 0, 0.025, 0.13, 0.39, 0.74], "Ru from the precursor alone, with no sink for its carbon": [0, 0, 0, 0, 0, 0, 0], "Ru from the precursor alone, if its residues can form solids, and its carbon graphite, with no barrier": [0.013, 1.5, 19, 290, 3200, 24000, 130000], "C left in broken ligands by its first dose": [15, 15, 17, 18, 18, 18, 18], "at_300_°C_where_the_cycles_give_no_growth": {"left_on_each_nm2": {"C2*": 8.7, "N*": 2.0}, "most_limiting_step": "CH2CH* + H* → C2H4*, in the dose and purge of N2H4. Its barrier on the bare face is 0.42 eV. Made ten times faster both ways, it raises the growth a few cycles later from 0.13 to 0.44, the most of 47 tried that pile up no residue. Over the last 20 of 200 more cycles the mean growth is 0.44 with that haste, and 0.13 without."}}, "RPBE": {"outcomes": {"50 to 375 °C": "no growth of Ru, with solid C favoured", "400 to 650 °C": "self-limited growth"}, "°C": [100, 150, 200, 250, 300, 350, 400], "Ru in a cycle": [0, 0, 0, 0, 0, 0.0051, 0.17], "Ru from the precursor alone, with no sink for its carbon": [0.0084, 0, 0, 0, 0, 0, 0], "Ru from the precursor alone, if its residues can form solids, and its carbon graphite, with no barrier": [0.052, 3.6, 35, 420, 4200, 29000, 130000], "C left in broken ligands by its first dose": [12, 13, 15, 15, 14, 14, 13], "at_375_°C_where_the_cycles_give_no_growth": {"left_on_each_nm2": {"C2*": 6.0, "N*": 1.1, "Ru*": 0.057}, "most_limiting_step": "C2* → 2 C*, in the dose and purge of N2H4. Its barrier on the bare face is 1.71 eV. Made ten times faster both ways, it raises the growth a few cycles later from 0.021 to 0.42, the most of 45 tried that pile up no residue. Over the last 20 of 200 more cycles the mean growth is 0.4 with that haste, and 0.021 without."}}, "rev-vdW-DF2, if every adsorbate crowds every other": {"50 to 450 °C": "no growth of Ru, with solid C favoured", "475 °C": "self-limited growth, with solid C favoured", "500 to 650 °C": "self-limited growth"}}, "one_simulated_cycle": {"about": "Cycle 4 of rev-vdW-DF2's simulation at 375 °C, on each nm². Only the largest amounts are given.", "doses": [{"dose": "Ru(tmm)(CO)3", "gases_given_off_less_taken_up": {"CO(g)": 0.61, "H2(g)": 0.61, "Ru(tmm)(CO)3(g)": -0.2, "N2(g)": 0.029}, "left_after_its_purge": {"C2*": 9.1}}, {"dose": "N2H4", "gases_given_off_less_taken_up": {"H2(g)": 36000000, "N2H4(g)": -18000000, "N2(g)": 18000000, "NH3(g)": 96000, "C2H4(g)": 0.29, "HCN(g)": 0.2, "NHNH(g)": 0.05}, "left_after_its_purge": {"C2*": 8.7, "N*": 0.77}}]}, "simulated_window_up_to_400_°C": {"rev-vdW-DF2": "none", "r²SCAN+rVV10": "none", "optB88-vdW": "none", "RPBE": "400 °C", "agreement": "The functionals disagree on whether there is one.", "rev-vdW-DF2, if every adsorbate crowds every other": "none", "what the precursor's own deposition leaves of each window if its carbon can also become graphite with no barrier": {"RPBE": "none"}, "self-limited growth, without the window's other conditions": {"rev-vdW-DF2": "350 to 400 °C", "r²SCAN+rVV10": "350 to 400 °C", "optB88-vdW": "325 to 400 °C", "RPBE": "400 °C"}}}